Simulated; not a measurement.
{"formula": "CsYbAlSe3", "space_group": "Cmcm", "property": "Bader charges", "method": {"name": "r²SCAN+rVV10, with Bader's analysis of the density", "program": "our DFT code", "known_error": "In our tests on over 100 crystals, our DFT code's and VASP's mean charges of an element differed by 0.01 e in the median, and by about 0.3 e at most, in perchlorates, where our DFT code's match a calculation with all the electrons."}, "notes": ["Sites are numbered by element in the order of the structure's list, and are given only where an element's atoms differ by 0.05 e or more.", "A Bader charge is not an oxidation state: in a salt it's usually smaller, and in an alloy it also counts how the atoms share the space.", "Our own script averages the atoms' charges, and gives any maximum of the density on a bond between two like atoms of a non-metal or metalloid to those atoms.", "Electrons between the atoms, as in an electride, count as an atom's unless the density has a maximum there.", "The values leave out spin–orbit coupling.", "The remaining notes are on the crystal's structure and ground state.", "r²SCAN binds trivalent Yb too weakly, by about 0.6 eV for each Yb atom beyond its usual error, and divalent YbCl₂ by 0.4, in our tests against measurement."], "caution": "The crystal's structure or ground state is in some doubt; see the notes after the results.", "values": {"mean_charges_e": {"Cs": 0.81, "Yb": 1.51, "Al": 2.16, "Se": -1.49}, "charges_of_unlike_sites_e": {"Se1": -1.53, "Se2": -1.47}, "mean_basin_volumes_Å3": {"Cs": 38.3, "Yb": 16.3, "Al": 6.6, "Se": 40.2}}, "structure": {"cell": {"a": 4.11, "b": 15.963, "c": 11.085}, "sites": [["Cs", "4c", 0, 0.2637, 0.25], ["Yb", "4a", 0, 0, 0], ["Al", "4c", 0, 0.5437, 0.25], ["Se", "4c", 0, 0.9512, 0.25], ["Se", "8f", 0, 0.3797, 0.5689]], "relaxed_in": "r²SCAN+rVV10", "starting_structure": "a calculated one from the Open Quantum Materials Database"}, "ground_state": {"method": "r²SCAN+rVV10", "program": "our DFT code", "energy_above_hull_meV_per_atom": 63, "magnetic_order": "none"}, "notes_on_the_results": {"notes": ["The remaining notes are on the crystal's structure and ground state.", "r²SCAN puts ytterbium's filled 4f states too high, which often closes a gap. In that functional the crystal's electrons nearly fill whole bands, so the real one may well be a semiconductor.", "Spin–orbit coupling takes the ground state's density of states at the Fermi level from 0.26 to 1.28 per eV per atom. So large a change may come from a sharp peak, and is then unreliable."]}, "run_times": {"this_property": ["Our DFT code, r²SCAN+rVV10 single point with Bader charges (12 atoms, 288 k-points): 34 s on 16 vCPUs (Intel Xeon)."]}}